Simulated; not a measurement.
{"formula": "BaAgAuSnSe4", "space_group": "C2", "property": "second-order optical susceptibility", "method": {"name": "r²SCAN perturbation theory to third order, for the electrons at low frequency with the ions held, on the structure from r²SCAN+rVV10", "program": "The DFT code, with our own scripts for the figures over directions", "known_error": "The error of these figures isn't known, since our tests against measurement counted no such run."}, "notes": ["The response has local fields but no excitons, and keeps r²SCAN's own gap, which is about 0.5 eV on its k-mesh, though a mesh can miss the band edges.", "Where a cation has a lone pair, as Pb, Bi and Sn can, r²SCAN can greatly overstate the polar distortion, as it did in PbTiO₃ and Sn₂P₂S₆.", "The values leave out spin–orbit coupling.", "The remaining notes are on the crystal's structure and ground state.", "r²SCAN+rVV10 puts Cu's and Ag's filled d levels too high, so such a compound's gap is typically 0.6 to 1.1 eV too narrow, and can close."], "caution": "Some of these results are doubtful; see the notes after them.", "structure": {"cell": {"a": 10.157, "b": 8.412, "c": 7.007, "beta": 130.7}, "sites": [["Ag", "2a", 0, 0, 0], ["Ba", "2b", 0, 0.3293, 0.5], ["Au", "2a", 0, 0.6582, 0], ["Sn", "2b", 0, 0.8307, 0.5], ["Se", "4c", 0.189, 0.6562, 0.896], ["Se", "4c", 0.1906, 0.0087, 0.4785]], "relaxed_in": "r²SCAN+rVV10", "starting_structure": "a calculated one from the Open Quantum Materials Database"}, "values": {"powder_d_pm_per_V": null, "largest_d_with_pump_and_harmonic_polarised_alike_pm_per_V": null}, "ground_state": {"method": "r²SCAN+rVV10", "program": "dft", "energy_above_hull_meV_per_atom": 13, "magnetic_order": "none"}, "notes_on_the_results": {"notes": ["This run failed a check, so its figures are only in these notes, as calculated, and aren't given as values. In r²SCAN+rVV10 the least direct gap is only 0.57 eV, under our limit of 0.7 eV, below which a response of third order depends strongly on the gap, and may not be converged.", "d = χ⁽²⁾/2 in pm/V, with x along a, y along b and z normal to both: d₂₃ = −59.1, d₂₂ = −22.0, d₁₄ = +7.99, d₁₆ = +6.53, and symmetry gives the rest.", "Kurtz and Perry's root mean square over orientations, as for a powder, is 41.4 pm/V. With the pump and its harmonic polarised alike, d reaches 74.1 pm/V, at θ = 39° from z and φ = 99° from x.", "The electrons' refractive index at low frequency is 2.521 for light polarised along b; 2.707 at θ = 48° from z and φ = 0° from x; 2.903 at θ = 42° from z and φ = 180° from x (x lies along a, and z is normal to a and b). Miller's ratio, the powder's d over the cube of the mean susceptibility of 6.37, is 0.160 pm/V. The run bounds its own numerical error at 0.38 pm/V in an entry of d."]}, "run_times": {"this_property": ["r²SCAN DFPT Raman tensors and χ⁽²⁾ with their ground state (8 atoms, 4×4×4 k-mesh, 294-point k-mesh for the density and further k-points of its own for the field's response): 6.2 min on 16 vCPUs (AMD EPYC)."]}}